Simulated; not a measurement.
{"guest": "Br", "face": "NbSi₂(10-12)", "about": "Br in place of Si, from the face inwards. That bears on whether it gathers at the face of a growing film of NbSi2, or is buried in it. The face was cut from the crystal with a = 4.81, c = 6.61 Å, with Si outermost.", "method": "Plane-wave PAW DFT in VASP 6.6.1, with its usual datasets at 450 eV. rev-vdW-DF2 made the structures, from the proposals of the learned potential PET-MAD. RPBE, BEEF-vdW and r²SCAN+rVV10 are single points on those, with all lengths scaled to each one's own lattice. The face is an ideal one, in a small cell with no other defect, and energies are electronic unless they say otherwise. The slab is Nb24Si52, 10.2 Å thick with its lowest 24 atoms held, in a cell of 1.02 nm² by 23.9 Å. Its k-mesh is 2×2 shifted for structures and 4×3 shifted for energies, which are extrapolated from a Gaussian smearing of 0.2 eV, and have a dipole correction. The slab's runs have no spin, and each state was tested for a magnet from one start in rev-vdW-DF2. As the clean slab relaxed, an atom moved by 0.39 Å from the ideal cut. Against rev-vdW-DF2's, lengths are +0.5% in RPBE, +0.0% in BEEF-vdW, -0.4% in r²SCAN+rVV10. The guest is counted from HBr less ½ H2, in the gas, and the atom that it replaces from solid Si, which needn't be in equilibrium with this compound.", "search": "One Si atom was replaced in each of 4 of its planes. At each site, PET-MAD relaxed 32 starts up to 1.5 Å off the site, and DFT the lowest one or two that stayed within 2.4 Å of it and left the other atoms on theirs. Any structure in which whole planes of the film had slid was set aside, even if lower, since these values are for the unfaulted film. The guest may be lower between the atoms, on top of the face, or where a neighbour has filled the site, none of which is sought here, and nor is any barrier.", "known_errors": ["Our check against measurements, mostly quoted ones, had only lone atoms in pure metals, with no halogen and only two on a lattice site. It added the interstitials' zero-point energies. For the deepest H's energy against the enthalpy of solution in the bulk, in 14 cases (H), rev-vdW-DF2 was off by a mean 0.11 eV (24% of their mean size), and by 21% in the changes between them, which met our mark. The first figure is 42% in RPBE, 52% in BEEF-vdW and 23% in r²SCAN+rVV10. For the face's state against the deepest, beside the enthalpy of segregation, in 15 cases (C, S, Si and H), rev-vdW-DF2 was off by a mean 0.29 eV (23% of their mean size), and by 56% in the changes between them, which missed our mark. The first figure is 25% in RPBE, 25% in BEEF-vdW and 30% in r²SCAN+rVV10. Those on a lattice site were off by 0.70 eV (50%) and 0.75 eV (79%), against measurements that we had marked beforehand as weak.", "In random samples, the differences between a case's states and tops moved by a mean 0.01 eV (1% of their mean size) and at most 0.10 eV, in 174 cases, with two more k-points each way in rev-vdW-DF2. Lone atoms' formation energies then moved by a mean 0.01 eV (1% of their mean size) and at most 0.14 eV, in 171 cases. The Bader charges' grid wasn't tested.", "Our DFT code, a second code with its own datasets, differed on the energies between states and tops by a mean 0.02 eV (1% of their mean size) and at most 0.14 eV, in 122 cases, and in r²SCAN+rVV10 by a mean 0.02 eV (1% of their mean size) and at most 0.15 eV, in 122 cases. It didn't repeat the formation energies.", "On lattice sites, a larger slab moved those differences in rev-vdW-DF2 by a mean 0.11 eV (13% of their mean size) and at most 0.53 eV, in 18 cases, and the formation energies by a mean 0.09 eV (5% of their mean size) and at most 0.59 eV, in 20 cases.", "Between the atoms, a larger slab moved those differences in rev-vdW-DF2 by a mean 0.08 eV (4% of their mean size) and at most 0.37 eV, in 9 cases, and the formation energies by a mean 0.05 eV (4% of their mean size) and at most 0.20 eV, in 9 cases.", "With three times the starts, on the same potential, 1 of 119 states and 1 of 15 tops were new or over 0.05 eV lower."], "sites": [{"site_under_the_outermost_atoms_Å": 0.0, "the_guest_lies": "beside or over the vacancy, rather than in it", "formation_energy_eV": {"rev-vdW-DF2": -1.16, "RPBE": -0.71, "BEEF-vdW": -1.06, "r²SCAN+rVV10": -1.23, "range": "0.52 eV, 50% of their mean size", "signs": "agree"}, "energy_over_that_at_4.1_Å_eV": {"rev-vdW-DF2": -3.83, "RPBE": -4.2, "BEEF-vdW": -4.24, "r²SCAN+rVV10": -4.22, "range": "0.41 eV, 10% of their mean size", "signs": "agree"}, "in_rev-vdW-DF2": {"move_off_the_site_Å": 1.78, "height_over_the_clean_face's_outermost_atoms_Å": 1.09, "nearest_neighbours_Å": {"Nb": [2.65, 2.66]}, "bader_charge_e": -0.56, "largest_move_of_a_film_atom_Å": 0.29, "it_and_its_neighbours_Å": "Br 0.00 0.00 1.09; Nb 1.22 1.50 -0.72; Nb -0.07 -1.49 -1.11"}}, {"site_under_the_outermost_atoms_Å": 0.4, "the_guest_lies": "beside or over the vacancy, rather than in it", "formation_energy_eV": {"rev-vdW-DF2": -1.28, "RPBE": -0.76, "BEEF-vdW": -1.13, "r²SCAN+rVV10": -1.34, "range": "0.58 eV, 51% of their mean size", "signs": "agree"}, "energy_over_that_at_4.1_Å_eV": {"rev-vdW-DF2": -3.95, "RPBE": -4.25, "BEEF-vdW": -4.31, "r²SCAN+rVV10": -4.33, "range": "0.38 eV, 9% of their mean size", "signs": "agree"}, "in_rev-vdW-DF2": {"move_off_the_site_Å": 1.6, "height_over_the_clean_face's_outermost_atoms_Å": 0.61, "nearest_neighbours_Å": {"Nb": [2.63, 2.71]}, "bader_charge_e": -0.56, "largest_move_of_a_film_atom_Å": 0.1, "it_and_its_neighbours_Å": "Br 0.00 0.00 0.61; Nb -1.31 1.42 -1.17; Nb -0.09 -1.67 -1.53"}}, {"site_under_the_outermost_atoms_Å": 1.9, "outcome": "No minimum was found with the guest on that site. DFT's starts ended 2 with one of the film's atoms moved by over 1.5 Å."}, {"site_under_the_outermost_atoms_Å": 4.1, "the_guest_lies": "in the site", "formation_energy_eV": {"rev-vdW-DF2": 2.67, "RPBE": 3.49, "BEEF-vdW": 3.18, "r²SCAN+rVV10": 3.0, "range": "0.82 eV, 27% of their mean size", "signs": "agree"}, "in_rev-vdW-DF2": {"move_off_the_site_Å": 0.03, "height_over_the_clean_face's_outermost_atoms_Å": -4.13, "nearest_neighbours_Å": {"Nb": [2.58, 2.66, 2.7, 2.72, 2.9], "Si": [2.79, 2.81, 2.81, 2.94, 2.95]}, "bader_charge_e": -0.65, "largest_move_of_a_film_atom_Å": 0.27, "it_and_its_neighbours_Å": "Br 0.00 0.00 -4.13; Nb -0.08 0.22 -1.56; Nb -1.28 -0.90 -6.27; Nb 2.30 -1.12 -3.28; Nb -0.07 2.11 -5.84; Si 1.24 -2.05 -5.54; Si 2.43 1.10 -5.02; Si 0.00 2.65 -3.19; Nb -2.52 -1.14 -3.27; Si -2.61 1.03 -4.99; Si -0.19 -2.32 -2.31"}}], "run_times": ["rev-vdW-DF2 single points on a crystal at several volumes in VASP, 2 runs (2 to 9 atoms): 395 to 774 s each on 16 vCPUs (AMD EPYC).", "RPBE single points on a crystal at several volumes in VASP, 2 runs (2 to 9 atoms): 23 to 153 s each on 16 vCPUs (AMD EPYC).", "BEEF-vdW single points on a crystal at several volumes in VASP, 2 runs (2 to 9 atoms): 395 to 795 s each on 16 vCPUs (AMD EPYC).", "r²SCAN+rVV10 single points on a crystal at several volumes in VASP, 2 runs (2 to 9 atoms): 367 to 637 s each on 16 vCPUs (AMD EPYC).", "a search with the learned potential PET-MAD, 5 runs (76 atoms): 61 to 102 s each on 16 vCPUs (AMD EPYC, Intel Xeon).", "rev-vdW-DF2 relaxation of a slab in VASP, with the learned potential PET-MAD choosing the steps, 8 runs (76 atoms): 574 to 2,402 s each on 16 vCPUs (AMD EPYC, Intel Xeon).", "rev-vdW-DF2 single point on a slab in VASP, with Bader's charges by critic2, 4 runs (76 atoms): 502 to 677 s each on 16 vCPUs (AMD EPYC, Intel Xeon).", "RPBE, BEEF-vdW and r²SCAN+rVV10 single points on a slab in VASP, 4 runs (76 atoms): 4,226 to 5,394 s each on 16 vCPUs (AMD EPYC, Intel Xeon).", "rev-vdW-DF2 test for spin in VASP, 4 runs (76 atoms): 836 to 1,407 s each on 16 vCPUs (AMD EPYC, Intel Xeon).", "rev-vdW-DF2 relaxation of a molecule, and its single points in four functionals, in VASP, 2 runs (2 atoms): 132 to 145 s each on 16 vCPUs (AMD EPYC)."]}